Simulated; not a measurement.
{"material": "amorphous In₅₆Al₂₄Si₂₀ oxide", "family": "amorphous oxide semiconductors", "design": {"base": "In", "second": "Al", "second_percent": 24, "third": "Si", "third_percent": 20, "fourth": null, "fourth_percent": 0}, "nominal_atomic_percent": {"Al": 9.23, "In": 21.54, "O": 61.54, "Si": 7.69}, "method": "One cell of this glass, which learned potentials quenched from the melt and DFT then relaxed. One cell's values scatter about the glass's. Springs kept the hot anions from pairing. So fast a quench leaves more disorder than a real glass has, and the composition may really crystallise or unmix. VASP then calculated the cells in r²SCAN+rVV10 at one k-point, without spin. A cell counts as relaxed if no force is over 0.15 eV/Å. A learned potential proposes how the ions follow a strain or a field, and directions in which it slides are pinned. That can leave one cell's modulus a fifth too high. The moduli are Voigt's averages, an upper bound. Neighbours are counted within 1.32 times the cation's usual distance to its three nearest anions, and their means are over the cations. The mean bond length averages each kind of bond's median. The formation energy is from the elements' crystals and molecules, whose runs had their own cutoff and k-meshes, with no correction. The electrons' responses are plain r²SCAN's. The spectrum is of independent electrons on a finer mesh, with the empty bands raised by HSE06's shift. Tauc's line is fitted where α is 30,000 to 200,000 per cm, and no gap is given where it ends well below the cells' lowest transitions. The index is at 633 nm, from ε∞ in a finite field, with that spectrum's dispersion.", "check_against_measurements": {"summary": "Against measurements on dense films and bulk glasses of oxides and oxynitrides, this method's mean error, and its root-mean-square error in a change, were: density 1% low and 5% (45 cases); Young's modulus 18% low and 21% (29 cases); index 1% high and 3% (34 cases); dielectric constant κ 3% low and 37% (76 cases); Tauc gap 13% low and 23% (31 cases, and 1 with no value). Over amorphous materials of all sorts, they were 1% high and 2% for 50 bond lengths, and 1% high and 13% for 53 coordination numbers. No formation energy or thermal conductivity was compared.", "properties": {"density": {"bar": "met", "least_change_taken_as_resolved": "12%"}, "Young's modulus": {"bar": "missed, with an error in a change of 21% (23% among films), against a bar of 11% and 64% for predicting no change", "least_change_taken_as_resolved": "26%"}, "refractive index": {"bar": "missed, with an error in a change of 4.1% among films, against a bar of 3.5% and 19% for predicting no change", "least_change_taken_as_resolved": "7%"}, "dielectric constant κ": {"bar": "missed, with an error in a change of 37% (45% among films), against a bar of 15% and 90% for predicting no change", "least_change_taken_as_resolved": "57%"}, "mean bond length": {"bar": "missed, with an error in a change of 2.7% among films, against a bar of 2% and 22% for predicting no change", "least_change_taken_as_resolved": "4%"}, "mean coordination number": {"bar": "missed, with an error in a change of 13% (15% among films), against a bar of 10% and 69% for predicting no change", "least_change_taken_as_resolved": "17%"}}}, "atoms_in_the_cell": {"Al": 9, "In": 21, "O": 59, "Si": 7}, "density_g_per_cm3": 5.393, "youngs_modulus_gpa": 118.84, "mean_coordination": 5.243, "mean_bond_length_angstrom": 2.014, "formation_energy_ev_per_atom": -2.359, "static_dielectric_constant": 12.359, "refractive_index": 1.898, "bulk_modulus_gpa": 100.663, "shear_modulus_gpa": 45.594, "electronic_dielectric_constant": 3.488, "hse06_gap_between_levels_at_gamma_ev": 3.196, "failures": [], "structure_from_the_learned_potential": {"cubic_cell_side_angstrom": 10.56, "positions_angstrom": {"Al": [[1.183, 0.347, 8.98], [7.272, 3.879, 2.775], [1.116, 5.275, 9.389], [5.442, 1.061, 2.592], [8.29, 8.716, 0.376], [9.106, 4.271, 5.116], [1.28, 4.49, 6.0], [6.294, 6.849, 1.698], [2.438, 9.103, 5.815]], "In": [[10.004, 1.563, 6.63], [4.313, 5.435, 4.078], [10.529, 2.888, 0.432], [3.507, 8.621, 2.669], [6.884, 0.047, 7.532], [7.262, 6.694, 7.289], [2.686, 0.583, 0.772], [2.215, 1.757, 3.978], [5.247, 4.785, 9.616], [5.641, 8.333, 5.174], [2.876, 8.235, 9.344], [3.046, 2.671, 7.495], [6.129, 3.538, 6.14], [8.524, 5.433, 0.317], [1.034, 6.13, 3.335], [3.6, 6.186, 7.096], [9.417, 8.845, 5.44], [5.615, 9.603, 0.435], [8.531, 3.661, 8.262], [7.927, 1.666, 0.633], [0.299, 9.555, 2.932]], "O": [[5.009, 7.022, 2.863], [7.533, 10.24, 0.99], [6.304, 2.801, 9.871], [9.06, 10.248, 6.992], [6.744, 2.176, 2.33], [7.855, 4.799, 6.393], [5.295, 9.875, 2.637], [7.664, 2.055, 7.004], [4.745, 1.18, 0.871], [9.254, 7.282, 10.294], [10.344, 6.037, 1.583], [1.683, 4.237, 0.204], [1.512, 7.827, 2.167], [8.555, 2.78, 4.168], [9.246, 7.715, 7.313], [5.897, 10.423, 5.479], [8.275, 5.271, 3.744], [6.722, 5.169, 1.484], [2.708, 5.041, 2.647], [4.673, 4.274, 7.555], [1.251, 6.967, 10.074], [9.85, 1.42, 2.095], [8.208, 9.423, 9.222], [4.865, 1.879, 6.599], [10.088, 8.932, 1.101], [3.673, 2.315, 9.399], [7.252, 5.33, 8.995], [0.155, 4.878, 4.675], [8.725, 3.625, 1.353], [7.657, 7.641, 4.918], [1.781, 4.877, 7.767], [5.643, 0.343, 9.211], [0.318, 9.42, 8.684], [0.206, 1.585, 4.611], [2.45, 2.547, 1.988], [2.772, 10.304, 9.308], [7.834, 7.509, 2.294], [4.3, 4.218, 0.781], [2.341, 3.112, 5.584], [2.174, 10.52, 2.743], [0.863, 9.267, 5.072], [6.355, 8.548, 7.215], [1.2, 1.496, 7.686], [2.674, 8.121, 7.248], [10.033, 4.637, 9.49], [3.099, 0.215, 5.752], [4.046, 6.486, 9.129], [3.593, 8.375, 4.702], [9.915, 7.463, 3.891], [4.421, 1.534, 3.977], [9.115, 2.065, 9.522], [9.018, 10.438, 3.967], [3.657, 8.95, 0.642], [10.098, 3.631, 6.606], [6.557, 7.786, 0.224], [0.92, 1.147, 10.506], [5.34, 6.333, 5.869], [5.876, 4.038, 4.097], [2.525, 5.742, 5.277]], "Si": [[4.579, 0.793, 5.436], [9.427, 1.458, 3.647], [8.408, 6.889, 3.646], [2.849, 4.023, 1.365], [0.143, 7.398, 0.725], [5.088, 1.746, 9.872], [9.403, 9.066, 8.231]]}}, "structure_relaxed_by_dft": {"cubic_cell_side_angstrom": 10.533, "positions_angstrom": {"Al": [[1.19, 0.338, 8.946], [7.265, 3.853, 2.77], [1.117, 5.267, 9.362], [5.451, 1.031, 2.6], [8.273, 8.677, 0.407], [9.072, 4.273, 5.107], [1.261, 4.472, 5.988], [6.27, 6.815, 1.686], [2.418, 9.076, 5.8]], "In": [[9.978, 1.551, 6.62], [4.3, 5.407, 4.07], [10.517, 2.873, 0.438], [3.481, 8.597, 2.656], [6.856, 0.055, 7.493], [7.209, 6.681, 7.264], [2.688, 0.592, 0.77], [2.202, 1.756, 3.967], [5.249, 4.791, 9.607], [5.623, 8.324, 5.092], [2.86, 8.219, 9.319], [3.04, 2.673, 7.488], [6.12, 3.528, 6.127], [8.517, 5.42, 0.321], [1.045, 6.132, 3.355], [3.589, 6.174, 7.073], [9.371, 8.829, 5.437], [5.597, 9.564, 0.407], [8.517, 3.659, 8.241], [7.908, 1.644, 0.612], [0.279, 9.574, 2.921]], "O": [[5.01, 7.004, 2.873], [7.5, 10.198, 1.012], [6.31, 2.796, 9.864], [9.034, 10.218, 7.001], [6.75, 2.144, 2.334], [7.836, 4.807, 6.372], [5.284, 9.816, 2.659], [7.642, 2.055, 6.976], [4.748, 1.169, 0.886], [9.251, 7.266, 10.273], [10.327, 6.006, 1.593], [1.698, 4.229, 0.185], [1.495, 7.808, 2.13], [8.515, 2.795, 4.149], [9.202, 7.682, 7.301], [5.898, 10.41, 5.433], [8.248, 5.265, 3.725], [6.709, 5.141, 1.48], [2.704, 5.042, 2.637], [4.671, 4.266, 7.544], [1.258, 6.949, 10.052], [9.834, 1.393, 2.096], [8.174, 9.393, 9.227], [4.852, 1.867, 6.593], [10.052, 8.914, 1.115], [3.667, 2.323, 9.396], [7.237, 5.32, 8.973], [0.139, 4.875, 4.668], [8.711, 3.601, 1.353], [7.628, 7.635, 4.876], [1.783, 4.86, 7.744], [5.64, 0.349, 9.189], [0.32, 9.383, 8.678], [0.193, 1.594, 4.598], [2.416, 2.549, 1.975], [2.792, 10.287, 9.261], [7.826, 7.489, 2.251], [4.31, 4.206, 0.795], [2.342, 3.109, 5.564], [2.17, 10.492, 2.74], [0.843, 9.265, 5.061], [6.317, 8.54, 7.171], [1.213, 1.486, 7.653], [2.649, 8.094, 7.229], [10.011, 4.624, 9.465], [3.094, 0.202, 5.725], [4.047, 6.481, 9.111], [3.557, 8.328, 4.683], [9.896, 7.461, 3.875], [4.405, 1.534, 3.954], [9.108, 2.049, 9.481], [8.951, 10.425, 3.985], [3.641, 8.926, 0.638], [10.075, 3.619, 6.591], [6.525, 7.739, 0.208], [0.922, 1.134, 10.472], [5.327, 6.321, 5.843], [5.863, 4.016, 4.084], [2.497, 5.733, 5.254]], "Si": [[4.569, 0.795, 5.417], [9.375, 1.462, 3.643], [8.395, 6.879, 3.617], [2.846, 4.021, 1.359], [0.171, 7.382, 0.753], [5.085, 1.749, 9.861], [9.369, 9.026, 8.237]]}}, "run_times": ["melt and quench on the learned potential PET-MAD-S 1.6 (with VASP's single points, to correct its pressure), 6 runs (96 to 99 atoms): 2,332 to 4,196 s each on 16 vCPUs (AMD EPYC, Intel Xeon).", "r²SCAN+rVV10 relaxation in VASP, 6 runs (96 to 99 atoms): 728 to 4,050 s each on 16 vCPUs (AMD EPYC, Intel Xeon).", "r²SCAN response to a field in VASP, 4 runs (96 to 99 atoms): 1,357 to 3,162 s each on 16 vCPUs (AMD EPYC, Intel Xeon).", "r²SCAN+rVV10 force constants in VASP, 4 runs (96 to 99 atoms): 446 to 1,304 s each on 16 vCPUs (AMD EPYC).", "r²SCAN+rVV10 elastic constants in VASP, 6 runs (96 to 99 atoms): 1,106 to 1,708 s each on 16 vCPUs (AMD EPYC, Intel Xeon).", "HSE06 levels in VASP, 4 runs (96 to 99 atoms): 187 to 370 s each on 16 vCPUs (AMD EPYC).", "r²SCAN optical spectrum in VASP, 4 runs (96 to 99 atoms): 856 to 1,645 s each on 16 vCPUs (AMD EPYC, Intel Xeon)."]}